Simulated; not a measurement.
{"formula": "K3Np3HfS8", "space_group": "R-3m", "property": "Bader charges", "method": {"name": "r²SCAN+rVV10, with Bader's analysis of the density", "program": "our DFT code", "known_error": "In our tests on over 100 crystals, our DFT code's and VASP's mean charges of an element differed by 0.01 e in the median, and by about 0.3 e at most, in perchlorates, where our DFT code's match a calculation with all the electrons."}, "notes": ["A Bader charge is not an oxidation state: in a salt it's usually smaller, and in an alloy it also counts how the atoms share the space.", "Our own script averages the atoms' charges, and gives any maximum of the density on a bond between two like atoms of a non-metal or metalloid to those atoms.", "The values leave out spin–orbit coupling.", "The remaining notes are on the crystal's structure and ground state.", "A partly filled 5f shell has several states in r²SCAN, and a calculation can end in one that is up to 0.1 eV per atom above the lowest, with another gap and another ranking of the magnetic orders.", "The ground state's moments on neptunium are the spins alone, without the orbital moments that spin–orbit coupling brings. The real moments on neptunium, and their order, may be quite different, or they may vanish.", "r²SCAN puts the filled 5f levels of neptunium too high and the empty ones too low, so the real gap may be much wider than r²SCAN's.", "With spin–orbit coupling a gap in r²SCAN+rVV10 is usually too narrow, so it needn't be nearer the real one than the gap without.", "r²SCAN+rVV10 can choose the wrong magnetic order, or give one to a crystal that really has none."], "caution": "The crystal's structure or ground state is in some doubt; see the notes after the results.", "structure": {"cell": {"a": 8.072, "c": 22.042}, "sites": [["K", "9d", 0.5, 0, 0.5], ["Np", "9e", 0.5, 0, 0], ["Hf", "3a", 0, 0, 0], ["S", "6c", 0, 0, 0.2641], ["S", "18h", 0.1539, 0.8461, 0.065]], "relaxed_in": "r²SCAN+rVV10", "starting_structure": "a calculated one from the Alexandria database"}, "values": {"mean_charges_e": {"K": 0.81, "Np": 1.88, "Hf": 2.25, "S": -1.29}, "mean_basin_volumes_Å3": {"K": 21.3, "Np": 21.2, "Hf": 12.7, "S": 32.7}}, "ground_state": {"method": "r²SCAN+rVV10", "program": "our DFT code", "energy_above_hull_meV_per_atom": 9, "magnetic_order": "ferromagnetic", "kind_of_order_is_decided_in_this_method": false}, "notes_on_the_results": {"notes": ["The basins leave out 3% of the cell, where the density is under 0.001 electrons per bohr³.", "The remaining notes are on the crystal's structure and ground state.", "The magnetic order is undecided, since the lowest states are too close to rank with confidence."]}, "run_times": {"this_property": ["Our DFT code, r²SCAN+rVV10 single point with Bader charges (15 atoms, 128 k-points, spin-polarised): 5.9 min on 16 vCPUs (Intel Xeon)."]}}